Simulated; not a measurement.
{"formula": "Y8Pd2Ag", "space_group": "C2/m", "property": "magnetic ordering temperature, exchange couplings and magnons", "method": {"name": "r²SCAN linear response, with a classical Monte Carlo", "program": "The DFT code and UppASD 6.0.2"}, "notes": ["The spins are turned slightly, with all the electrons free to relax, and the energy is mapped on E = −Σ J e·e over pairs of unit vectors, so a positive J favours parallel spins.", "The response is on a k-mesh of 360 points, with 122 empty bands and a smearing of 0.1 eV.", "The model leaves out anisotropy, which can hold a collinear order against a small gain.", "The Curie–Weiss temperature is much rougher than an ordering temperature, and can have the wrong sign where couplings compete.", "A coupling's neighbours are the number of such pairs that an atom of its first site has, on average.", "An element's sites are numbered as they come in the structure."], "caution": "Some of these results are doubtful; see the notes after them.", "values": {"curie_temperature_K": null, "mean_field_temperature_K": null, "curie_weiss_temperature_K": 40, "model_keeps_the_order": false, "magnon_bandwidth_meV": null, "mean_spins_with_what_they_induce_μB": {"Y1": 0.18, "Y4": 0.09}, "chief_couplings": [{"pair": "Y1–Y1", "distance_Å": 3.48, "neighbours": 1, "J_meV": 5.32}, {"pair": "Y1–Y1", "distance_Å": 5.15, "neighbours": 2, "J_meV": -0.35}, {"pair": "Y1–Y1", "distance_Å": 6.07, "neighbours": 2, "J_meV": 0.43}, {"pair": "Y1–Y1", "distance_Å": 6.21, "neighbours": 2, "J_meV": 0.39}, {"pair": "Y1–Y4", "distance_Å": 3.53, "neighbours": 2, "J_meV": 1.98}, {"pair": "Y1–Y4", "distance_Å": 3.71, "neighbours": 2, "J_meV": 1.71}, {"pair": "Y1–Y4", "distance_Å": 5.15, "neighbours": 2, "J_meV": -0.25}, {"pair": "Y4–Y4", "distance_Å": 3.53, "neighbours": 1, "J_meV": -0.41}, {"pair": "Y4–Y4", "distance_Å": 3.71, "neighbours": 1, "J_meV": 1.83}]}, "structure": {"cell": {"a": 17.866, "b": 5.147, "c": 6.836, "beta": 106.87}, "sites": [["Y", "4i", 0.0926, 0, 0.464], ["Y", "4i", 0.1729, 0, 0.9856], ["Y", "4i", 0.299, 0, 0.6691], ["Y", "4i", 0.4652, 0, 0.2169], ["Pd", "4i", 0.3183, 0, 0.2758], ["Ag", "2a", 0, 0, 0]], "relaxed_in": "r²SCAN", "starting_structure": "a calculated one from the Alexandria database"}, "ground_state": {"method": "r²SCAN", "program": "dft", "energy_above_hull_meV_per_atom": 52, "magnetic_order": "ferromagnetic"}, "notes_on_the_results": {"notes": ["No d or f shell in it has a moment of over 0.25 μB, so the model takes the atoms with the largest moments for its spins. Such moments needn't act as rigid spins, so its temperatures may be far off.", "In this calculation it is a metal.", "All of one atom's couplings add up to: Y1 +12.7, Y4 +8.09 meV. The model fades them out between 7 and 14 Å, and each sum is of the faded ones, though the chief couplings are given whole.", "Cooled in UppASD, the model ends in another collinear order, 0.71 meV per spin below this order. That gain is 11.9% of the cooled state's energy. In that state the Y1–Y4 pairs at 5.15 Å that are parallel in this order have a mean cosine of −1.00, and the Y4–Y4 pairs at 6.24 Å that are parallel in this order have a mean cosine of −1.00.", "In a classical Monte Carlo (UppASD) the cooled state orders at 21 K, against 47 K in mean field. Since that state isn't the collinear order that was calculated, neither of its temperatures is given as a value. Couplings from small turns may not hold so far from the calculated order, so they suggest only that turning some spins would lower it. Moments this small change their size as they turn, which the model leaves out, so the temperatures may be wrong by a factor of two or more.", "The remaining notes are on the crystal's structure and ground state.", "DFT often gives a metal weak moments that the real one lacks, so this one's may not be real."]}, "run_times": {"this_property": ["r²SCAN single point (11 atoms, 64 k-points, spin-polarised, light settings): 29 s on 4 vCPUs (AMD EPYC).", "r²SCAN single point with exchange couplings (11 atoms, 360 k-points, spin-polarised): 68 min on 16 vCPUs (AMD EPYC).", "UppASD, classical Heisenberg Monte Carlo temperature scan with the model's ground state (4 spins and 306 couplings per cell, supercells of some thousands of spins): 33 s on 16 vCPUs (AMD EPYC).", "Together these used 18 vCPU-hours."]}}